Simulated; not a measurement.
{"formula": "Ni4GaAl", "space_group": "C2/m", "property": "Bader charges", "method": {"name": "r²SCAN, with Bader's analysis of the density", "program": "our DFT code", "known_error": "In our tests on over 100 crystals, our DFT code's and VASP's mean charges of an element differed by 0.01 e in the median, and by about 0.3 e at most, in perchlorates, where our DFT code's match a calculation with all the electrons."}, "notes": ["A Bader charge is not an oxidation state: in a salt it's usually smaller, and in an alloy it also counts how the atoms share the space.", "Our own script averages the atoms' charges, and gives any maximum of the density on a bond between two like atoms of a non-metal or metalloid to those atoms.", "Electrons between the atoms, as in an electride, count as an atom's unless the density has a maximum there."], "values": {"mean_charges_e": {"Ni": -0.57, "Ga": 0.36, "Al": 1.94}, "mean_basin_volumes_Å3": {"Ni": 12.8, "Ga": 11.3, "Al": 5.4}}, "structure": {"cell": {"a": 8.469, "b": 2.634, "c": 6.625, "beta": 113.02}, "sites": [["Ni", "4i", 0.3342, 0, 0.6671], ["Ni", "4i", 0.3363, 0, 0.1683], ["Ga", "2a", 0, 0, 0], ["Al", "2c", 0, 0, 0.5]], "relaxed_in": "r²SCAN", "starting_structure": "a calculated one from the Alexandria database"}, "ground_state": {"method": "r²SCAN", "program": "our DFT code", "energy_above_hull_meV_per_atom": 90, "magnetic_order": "none"}, "run_times": {"this_property": ["Our DFT code, r²SCAN single point with Bader charges (6 atoms, 1,458 k-points): 41 s on 4 vCPUs (AMD EPYC)."]}}